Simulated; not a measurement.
{"formula": "ZrPd6Si4", "space_group": "P-6m2", "property": "relaxed structure and formation energy", "method": {"name": "r²SCAN", "program": "dft", "known_error": "On alloys and other crystals with few anions or none in our tests, it missed measured formation enthalpies by 0.05 eV per atom and volumes by 1.5% on average. Its competing phases and elements may have used any of our builds. Put on one zero, their energies agreed within 0.13 meV per atom in nine of ten, but about one magnetic run in fifty ended in another state."}, "notes": ["A learned potential took the relaxation's first steps, and DFT finished it. No distortion of lower symmetry was looked for, except any that an order of spins or orbitals brings, so the crystal may be unstable against one.", "The hull is built from a list of measured and predicted phases of these elements, in the same method. Most of those were relaxed by a learned potential and then loosely by DFT, which in a few left the potential's cell as it was.", "In our tests the cohesive energies of 22 transition metals missed by 0.4 eV per atom on average, and a compound carries its elements' errors in proportion.", "The states at the Fermi level are averaged over about 0.1 eV.", "A label such as Pd1 counts that element's sites, in the structure's order.", "The formation energy is relative to ω-Zr (lower in r²SCAN than its usual form), fcc Pd (ferromagnetic in r²SCAN, unlike the real metal; the moments lower that metal by about 10 meV per Pd atom) and diamond Si.", "Our list of phases has no other structure of this formula, so none was compared."], "structure": {"cell": {"a": 7.123, "c": 3.735}, "sites": [["Zr", "1a", 0, 0, 0], ["Pd", "3j", 0.5345, 0.4655, 0], ["Pd", "3k", 0.1955, 0.8045, 0.5], ["Si", "1c", "1/3", "2/3", 0], ["Si", "3k", 0.8127, 0.1873, 0.5]], "relaxed_in": "r²SCAN", "before_relaxation": {"source": "a calculated one from the Alexandria database", "space_group": "P-6m2", "cell": {"a": 7.182, "c": 3.756}, "sites": [["Zr", "1a", 0, 0, 0], ["Pd", "3j", 0.5346, 0.4654, 0], ["Pd", "3k", 0.1955, 0.8045, 0.5], ["Si", "1c", "1/3", "2/3", 0], ["Si", "3k", 0.8127, 0.1873, 0.5]]}}, "values": {"formation_energy_eV_per_atom": -0.717, "energy_above_hull_meV_per_atom": 33, "cohesive_energy_eV_per_atom": 5.17, "band_gap_eV": 0.0, "states_at_fermi_level_per_eV_per_atom": 0.47, "unenhanced_sommerfeld_coefficient_mJ_per_K2_per_mol_of_atoms": 1.11, "density_g_per_cm3": 8.52, "volume_Å3_per_atom": 14.92, "magnetic_order": "none", "dimensions_of_bonding": 3, "is_polar": false, "nearest_neighbours_Å": {"Pd–Si": 2.36, "Zr–Si": 2.97}, "neighbours": {"Zr": "6 Si at 2.97 Å, 6 Pd at 3.05 Å and 2 Zr at 3.74 Å [6 more Pd at 3.59 Å]", "Pd1": "5 Si (1 at 2.48 and 4 at 2.54 Å) and 6 Pd (2 at 2.83 and 4 at 2.88 Å)", "Pd2": "4 Si (2 at 2.36 and 2 at 2.53 Å), 6 Pd (4 at 2.88 and 2 at 2.94 Å) and 2 Zr at 3.05 Å [distorted cuboctahedron]", "Si1": "9 Pd (3 at 2.48 and 6 at 2.53 Å) [tricapped trigonal prism]", "Si2": "6 Pd (2 at 2.36 and 4 at 2.54 Å) and 2 Zr at 2.97 Å"}, "shortest_distances_of_other_pairs_Å": {"Si–Si": 3.12}, "lowest_mixture_of_other_formulas": [{"formula": "Pd2Si", "space_group": "P-62m", "share_of_atoms": 0.682, "formation_energy_eV_per_atom": -0.683, "structure_is_from": "the Materials Project"}, {"formula": "ZrPdSi", "space_group": "Pnma", "share_of_atoms": 0.273, "formation_energy_eV_per_atom": -1.042, "structure_is_from": "the Materials Project"}, {"formula": "Si", "share_of_atoms": 0.045}], "energy_above_that_mixture_meV_per_atom": 33}, "notes_on_the_results": {"notes": ["No lower state came from starting with parallel or opposed spins."]}, "run_times": {"relaxation_and_ground_state": ["The learned potential PET-MAD, first guess at the structure, which DFT may not use (11 atoms): 12 s on 4 vCPUs (AMD EPYC).", "r²SCAN single point, 7 runs (11 atoms): from 10 s (250 k-points, light settings) to 19 s (250 k-points, spin-polarised, light settings) on 4 vCPUs (AMD EPYC), summing to 1.9 min.", "r²SCAN single point, 3 runs (22 atoms, spin-polarised, light settings): from 12 s (5×5×5 k-mesh) to 28 s (180 k-points) on 16 vCPUs (AMD EPYC), summing to 67 s.", "r²SCAN relaxation (11 atoms, 270 k-points, 6 steps): 23 s on 4 vCPUs (AMD EPYC).", "r²SCAN single point with band energies (11 atoms, 396 k-points, bands at 132 k-points): 14 s on 16 vCPUs (AMD EPYC).", "Together these used 31 vCPU-minutes."]}}